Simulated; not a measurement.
{"formula": "K2HgGeBr6", "space_group": "R3", "property": "Bader charges", "method": {"name": "r²SCAN+rVV10, with Bader's analysis of the density", "program": "our DFT code", "known_error": "In our tests on over 100 crystals, our DFT code's and VASP's mean charges of an element differed by 0.01 e in the median, and by about 0.3 e at most, in perchlorates, where our DFT code's match a calculation with all the electrons."}, "notes": ["A Bader charge is not an oxidation state: in a salt it's usually smaller, and in an alloy it also counts how the atoms share the space.", "Our own script averages the atoms' charges, and gives any maximum of the density on a bond between two like atoms of a non-metal or metalloid to those atoms.", "The values leave out spin–orbit coupling."], "caution": "The crystal's structure or ground state is in some doubt; see the notes after the results.", "values": {"mean_charges_e": {"K": 0.87, "Hg": 0.75, "Ge": 1.02, "Br": -0.59}, "mean_basin_volumes_Å3": {"K": 23.7, "Hg": 21.1, "Ge": 16.9, "Br": 38.7}}, "structure": {"cell": {"a": 7.717, "c": 18.475}, "sites": [["K", "3a", 0, 0, 0], ["K", "3a", 0, 0, 0.4993], ["Hg", "3a", 0, 0, 0.265], ["Ge", "3a", 0, 0, 0.7656], ["Br", "9b", 0.0073, 0.4226, 0.5198], ["Br", "9b", 0.0878, 0.7542, 0.3538]], "relaxed_in": "r²SCAN+rVV10", "starting_structure": "a calculated one from the Alexandria database"}, "ground_state": {"method": "r²SCAN+rVV10", "program": "our DFT code", "energy_above_hull_meV_per_atom": 48, "magnetic_order": "none"}, "notes_on_the_results": {"notes": ["The remaining notes are on the crystal's structure and ground state.", "The crystal's relaxation moved far from the starting structure.", "At its size, the gap in r²SCAN+rVV10 is typically 20 to 40% too narrow, by our tests, and can be under half the real one."]}, "run_times": {"this_property": ["Our DFT code, r²SCAN+rVV10 single point with Bader charges (10 atoms, 5×5×5 k-mesh): 39 s on 4 vCPUs (Intel Xeon)."]}}